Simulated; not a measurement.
{"formula": "ScNi3Ga2", "space_group": "P6_3/mmc", "property": "electron–phonon coupling and superconductivity", "method": {"name": "Harmonic phonons and their coupling to the electrons by linear response in r²SCAN, without spin–orbit coupling, and then the isotropic Eliashberg equations, with an assumed μ* of 0.13, the conventional value (arXiv:cond-mat/9604124), which we take at the phonons' root mean square energy", "program": "dft", "known_error": "In our tests on 39 superconductors it gave 0.3 to 5.5 times the measured transition temperature, and typically 1.3 times, on 20 its λ was typically 1.5 times the value inferred from experiment, and a few metals that hardly superconduct, or don't, got transitions of up to 12 K."}, "notes": ["The mesh of phonons stands for a supercell 11 Å wide. The electrons' smearing of 0.4 eV, with which the phonons were calculated, can hide a weak charge-density wave. For the sums over the Fermi surface, the phonons and their coupling were interpolated onto a much denser mesh.", "A transition temperature of zero means that none was found down to 0.1 K."], "caution": "Some of these results are doubtful; see the notes after them.", "structure": {"cell": {"a": 4.047, "c": 11.338}, "sites": [["Sc", "2b", 0, 0, 0.25], ["Ni", "2a", 0, 0, 0], ["Ni", "4f", "1/3", "2/3", 0.1293], ["Ga", "4f", "1/3", "2/3", 0.586]], "relaxed_in": "r²SCAN", "starting_structure": "a calculated one from the Open Quantum Materials Database"}, "values": {"electron_phonon_coupling_lambda": 0.22, "lambda_by_the_element_that_moves": {"Sc": 0.03, "Ni": 0.11, "Ga": 0.08}, "three_lowest_branches_share_of_lambda_percent": 19, "most_strongly_coupled_share_of_the_zone_that_gives_half_of_lambda_percent": 45, "superconducting_temperature_K": 0.0, "superconducting_temperature_at_other_mu_star_K": {"0.10": 0, "0.16": 0}, "superconducting_temperature_anisotropic_K": 0.0, "sommerfeld_coefficient_with_phonon_enhancement_mJ_per_K2_per_mol_of_formula_units": 8.3, "states_of_both_spins_at_fermi_level_per_eV_per_atom": 0.48, "plasma_energy_eV": 4.5, "root_mean_square_fermi_speed_1e6_m_per_s": 0.46, "coupling_weighted_logarithmic_mean_phonon_energy_meV": 18, "coupling_weighted_root_mean_square_phonon_energy_meV": 21, "lambda_times_mean_square_phonon_energy_meV2": 93, "phonon_energy_below_which_half_of_lambda_lies_meV": 19, "highest_phonon_energy_meV": 34}, "ground_state": {"method": "r²SCAN", "program": "dft", "energy_above_hull_meV_per_atom": 0, "magnetic_order": "none"}, "notes_on_the_results": {"notes": ["The density of states is averaged over much less than 0.1 eV, and a mean over that range differs from it.", "With an eighth of the points on the mesh for the Fermi surface, λ comes out within 1%. The full mesh's density of states is within 3% of the converged one. The phonons' own mesh wasn't refined. The phonons were calculated directly at none of the wavevectors that would double the primitive cell, so an instability there could be missed.", "The remaining notes are on the crystal's structure and ground state.", "An estimate puts this formula's other structure higher. It rests on a stored DFT result in the DFT code's r²SCAN."]}, "run_times": {"this_property": ["r²SCAN single point, 2 runs (12 atoms): 16 s (72 k-points) and 46 s (720 k-points) on 4 vCPUs (Intel Xeon).", "r²SCAN relaxation (12 atoms, 324 k-points, 3 steps): 8 s on 16 vCPUs (Intel Xeon).", "r²SCAN DFPT electron–phonon coupling with its ground state, Boltzmann resistivity and Eliashberg equations (12 atoms, 243 k-points, 9-point q-mesh, 4,608-point fine k- and q-mesh): 37 min on 60 vCPUs (Intel Xeon).", "Together these used 37 vCPU-hours."]}}